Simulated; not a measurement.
{"formula": "Cs2KFe(CN)6", "space_group": "P2_1/c", "property": "Bader charges", "method": {"name": "r²SCAN, with Bader's analysis of the density", "program": "our DFT code", "known_error": "In our tests on over 100 crystals, our DFT code's and VASP's mean charges of an element differed by 0.01 e in the median, and by about 0.3 e at most, in perchlorates, where our DFT code's match a calculation with all the electrons."}, "notes": ["A Bader charge is not an oxidation state: in a salt it's usually smaller, and in an alloy it also counts how the atoms share the space.", "Our own script averages the atoms' charges, and gives any maximum of the density on a bond between two like atoms of a non-metal or metalloid to those atoms.", "The remaining notes are on the crystal's structure and ground state.", "r²SCAN can choose the wrong magnetic order, or give one to a crystal that really has none."], "caution": "The crystal's structure or ground state is in some doubt; see the notes after the results.", "values": {"mean_charges_e": {"Cs": 0.91, "K": 0.89, "Fe": 1.22, "C": 0.81, "N": -1.47}, "mean_basin_volumes_Å3": {"Cs": 40.0, "K": 21.0, "Fe": 7.8, "C": 11.2, "N": 24.5}}, "structure": {"cell": {"a": 7.738, "b": 8.145, "c": 13.325, "beta": 124.08}, "sites": [["Cs", "4e", 0.224, 0.0669, 0.7478], ["K", "2a", 0, 0, 0], ["Fe", "2d", 0.5, 0, 0.5], ["C", "4e", 0.2652, 0.1288, 0.4646], ["C", "4e", 0.3286, 0.6915, 0.9587], ["C", "4e", 0.411, 0.0284, 0.3352], ["N", "4e", 0.1212, 0.2069, 0.4417], ["N", "4e", 0.2228, 0.6928, 0.4315], ["N", "4e", 0.3581, 0.0474, 0.2351]], "relaxed_in": "r²SCAN", "starting_structure": "a measured one from the Crystallography Open Database"}, "ground_state": {"method": "r²SCAN", "program": "our DFT code", "energy_above_hull_meV_per_atom": 93, "magnetic_order": "ferromagnetic", "kind_of_order_is_decided_in_this_method": false}, "notes_on_the_results": {"notes": ["The basins leave out 7% of the cell, where the density is under 0.001 electrons per bohr³.", "The remaining notes are on the crystal's structure and ground state.", "The magnetic order is undecided, since the lowest states are too close to rank with confidence. The spins lie 7.7 Å or more apart and hardly couple, so they would be paramagnetic at all but the lowest temperatures.", "Without a U, the gap in r²SCAN of a compound with moments on an open d shell can be several times too narrow."]}, "run_times": {"this_property": ["Our DFT code, r²SCAN single point with Bader charges (32 atoms, 72 k-points, spin-polarised): 2.4 min on 16 vCPUs (AMD EPYC)."]}}